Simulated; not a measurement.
{"series": "Selective deposition: HfCl₄ [hafnium tetrachloride], after Si(nPr)(OMe)₃ [trimethoxy(propyl)silane], on two surfaces. The first is bare Cu(111), and the second is each member in turn", "what_changes": "the second surface", "about": "These values are gathered from the members' own records, and the series may have further members that aren't given here. A pair of members is compared in the methods that have both. The methods disagree on it if two put it in opposite orders, each by more than any stated margin, and it's otherwise too close to tell if one is within that margin. Signs are counted likewise. A percentage is null where the mean size is within the margin. Agreement between methods doesn't show that they're right.", "quantities": [{"quantity": "the inhibitor's binding energy on the first clean surface less that on the second, in eV, which is negative where the first binds it more strongly", "methods_and_checks": ["Plane-wave PAW DFT, on periodic slabs. Learned potentials quenched any glass and proposed the poses and paths, and r²SCAN+rVV10 refined the lowest, so it gives the structures, bond lengths and charges. The other functionals' energies are single points on those structures, with hybrids only where the slab has a gap. A lower pose or path may exist, and only a few sorts of first reaction were searched. This method's transition states missed our check against measurements: r²SCAN+rVV10 put 18 of 19, mostly of small molecules on silicon and metals, lower against the gas than experiments do, and was off by 0.38 eV on average (76% of their mean size, or 3.7 decades in a rate at 250 °C), and rev-vdW-DF2 by 0.30 eV (59%). A second check judged r²SCAN+rVV10's mean errors by pass marks that we fixed beforehand. Its measurements are mostly of small molecules, and its desorptions mostly of weakly bound ones, near 200 K. The 55 free-energy barriers to desorption from metals were 22% off, mostly too high, which passes, but is no better than guessing one value for all (rev-vdW-DF2 was 30% off, mostly too low, and misses). Without Au and Ag r²SCAN+rVV10's error is 32%, which would miss. The 31 on bare oxides and graphite were 18% off, which passes (rev-vdW-DF2 was 29% off, and misses). The 20 prefactors of desorption were 1.5 decades off, mostly too high, which only just passes, but is no better than guessing one value for all. The 16 free-energy barriers to a first reaction on metals were 26% off, mostly too low, which misses (rev-vdW-DF2 was 26% off, mostly too low, and misses). The 14 free-energy barriers to a layer's decomposition on metals were 51% off, mostly too high, which misses, and is no better than guessing one value for all (rev-vdW-DF2 was 50% off, and misses). The worst was four times too high, in a perfect layer that left its fragments no free site, and 3 more layers gave no value. The 10 chances that a precursor reacts at a collision were 4.2 decades off, too high in 8, which misses, and is no better than guessing one value for all (rev-vdW-DF2 was 4.0 decades off, too high in 8, and misses). About half of those references are our estimates from the dose that saturates a face, whereas the calculation is for its best site. The 12 chances that H₂ or CH₄ reacts at a collision with a metal were 1.6 decades off, too high in 12, which passes (rev-vdW-DF2 was 1.0 decades off, too high in 10, and passes). The 43 full layers' densities were 27% off, which misses. On metals the outcome was right for 42 of 43 molecules that react on heating, and 18 of 27 that leave whole, which misses. Another 5 of its slowest cases hadn't ended. No rate was checked for a precursor of Mo, Ru or Hf, on a native oxide, or for any precursor on a layer. These are calculated steps on ideal slabs, and no forecast of whether or where a film grows, even where the methods agree. A rule that we built on such steps called 22 of 50 published cases of selective deposition rightly (44%), where always saying “no selectivity” gets 25."], "members": [{"member": "amorphous HfO₂ with 6.7 OH per nm²", "r²SCAN+rVV10": 0.26, "rev-vdW-DF2": 0.31, "optB88-vdW": 0.48}, {"member": "amorphous SiO₂ with 4.1 OH per nm²", "r²SCAN+rVV10": 0.14, "rev-vdW-DF2": 0.47, "optB88-vdW": 0.61}, {"member": "amorphous Ta₂O₅ with 4.7 OH per nm²", "r²SCAN+rVV10": 0.34, "rev-vdW-DF2": 0.44, "optB88-vdW": 0.62}, {"member": "amorphous TiO₂ with 4.1 OH per nm²", "r²SCAN+rVV10": 0.11, "rev-vdW-DF2": 0.28, "optB88-vdW": 0.39}, {"member": "hydroxylated monoclinic ZrO₂(-111), with 4.5 bridging OH per nm²", "note": "Its binding on ZrO₂ has these doubts. The face has rearranged under the bound molecule, in that 1 of its Zr–O bonds parted. The binding includes that, and no barrier to it was searched for.", "r²SCAN+rVV10": 0.96, "rev-vdW-DF2": 0.94, "optB88-vdW": 0.93}], "agreement": {"margin": 0.05, "all methods": {"on_each_member's_sign": {"agree": 5, "disagree": 0}, "on_each_pair's_order": {"agree": 6, "disagree": 1, "too_close_to_tell": 3}}, "rev-vdW-DF2 against r²SCAN+rVV10": {"on_each_member's_sign": {"agree": 5, "disagree": 0}, "on_each_pair's_order": {"agree": 6, "disagree": 1, "too_close_to_tell": 3}, "mean_difference": 0.126, "mean_absolute_difference_as_percent_of_the_mean_size": 37.0, "mean_absolute_difference_in_changes_between_members_as_percent_of_their_mean_size": 43.2}, "optB88-vdW against r²SCAN+rVV10": {"on_each_member's_sign": {"agree": 5, "disagree": 0}, "on_each_pair's_order": {"agree": 7, "disagree": 1, "too_close_to_tell": 2}, "mean_difference": 0.244, "mean_absolute_difference_as_percent_of_the_mean_size": 70.7, "mean_absolute_difference_in_changes_between_members_as_percent_of_their_mean_size": 55.8}}}]}